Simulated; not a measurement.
{"formula": "AgZn", "space_group": "Pm-3m", "property": "surface energy and work function", "of": {"face": "(1 0 0)", "terminations": ["Ag, with Zn at 1.57 Å beneath it as cut", "Zn, with Ag at 1.57 Å beneath it as cut"]}, "method": {"name": "r²SCAN on a slab", "program": "dft", "known_error": "In our r²SCAN tests, work functions were 0.2 eV too low on average and up to 0.7 (37 faces of 16 crystals), and five elements' mean surface energies within 21% of measurement; compounds' are untested."}, "notes": ["The surface stress is rough: in our test on one face of a metal, it went from 0.8 to 1.9 N/m with the mesh and the thickness.", "The cut breaks 40.6 Ag–Zn (2.72 Å), 10.1 Ag–Ag (3.14 Å) and 10.1 Zn–Zn (3.14 Å) bonds per nm², for the two new faces together.", "The slab's two sides differ, so its energy and stress are their means, and any pair of numbers is in the order of the terminations.", "The slab is bare and stoichiometric. A learned potential (PET-OMat) chose its cut and starting positions, from which r²SCAN relaxed it, with its middle held. A reconstruction may have been missed, and no other thickness was tried.", "The remaining notes are on the crystal's structure and ground state.", "A real form can lie above another if it is made at high pressure or temperature. DFT can also misrank two forms, as r²SCAN puts rutile above anatase, and hcp Co above bcc."], "values": {"mean_surface_energy_J_per_m2": 1.19, "work_function_eV": [4.17, 3.8], "mean_tensile_surface_stress_averaged_over_directions_N_per_m": 1.0, "outer_atoms_move_out_from_slab_middle_A": [{"Ag": -0.08}, {"Zn": -0.11}]}, "structure": {"cell": {"a": 3.141}, "sites": [["Ag", "1a", 0, 0, 0], ["Zn", "1b", 0.5, 0.5, 0.5]], "relaxed_in": "r²SCAN", "starting_structure": "a measured one from the Crystallography Open Database", "slab": {"atoms": 10, "thickness_A": 15.7, "surface_cell": {"a": 3.14, "b": 3.14, "gamma": 90.0}}}, "ground_state": {"method": "r²SCAN", "program": "dft", "energy_above_hull_meV_per_atom": 17, "magnetic_order": "none"}, "notes_on_the_results": {"notes": ["Another cut of this face gives 1.22 J/m².", "The remaining notes are on the crystal's structure and ground state.", "Another structure of this formula, one from the Materials Project in space group Pm, lies 8 meV per atom below the crystal."]}, "run_times": {"this_property": ["The learned potential PET-OMat, first guess at the structure, which DFT may not use (2 atoms): 11 s on 4 vCPUs (AMD EPYC).", "The learned potential PET-OMat, screening and relaxations of candidate slabs, 3 runs (at most 112 atoms): from 35 s (1 face) to 2.4 min (7 faces) on 16 vCPUs (AMD EPYC), summing to 3.7 min.", "r²SCAN relaxation in a fixed cell, 6 runs (cell with vacuum): from 13 s (10 atoms, 144 k-points, 5 steps) to 59 s (36 atoms, 45 k-points, 7 steps) on 16 vCPUs (AMD EPYC), summing to 2.9 min.", "r²SCAN single point, 5 runs (cell with vacuum): from 14 s (14 atoms, 234 k-points) to 55 s (36 atoms, 104 k-points) on 16 vCPUs (AMD EPYC), summing to 2.7 min.", "r²SCAN single point, 6 runs: from 10 s (2 atoms, 6,804 k-points) to 59 s (4 atoms, 3,744 k-points) on 4 vCPUs (AMD EPYC), summing to 2.8 min.", "Together these used 2.7 vCPU-hours.", "These runs were for 6 cuts of its faces together."]}}